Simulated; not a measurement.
{"material": "amorphous Zn₅₀In₂₉Ga₂₁ oxide", "nominal_atomic_percent": {"Ga": 9.33, "In": 12.89, "O": 55.56, "Zn": 22.22}, "how_its_cells_were_made": "The learned potential PET-MAD-S 1.6 cooled 6 melts of about 99 atoms (starting temperature 2900 to 3900 K) at 64 to 86 K/ps, with its pressure corrected to DFT's, to 45% of their starting temperature, and then to 300 K in a few ps. VASP, in r²SCAN+rVV10 without spin, then relaxed each glass's atoms and volume at 0 K. Springs kept the hot anions from pairing. So fast a quench leaves more disorder than a real glass has, and the composition may really crystallise or unmix.", "cells": 6, "density": {"method": "The volume that VASP's r²SCAN+rVV10 gave after the learned potential's quench.", "known_error": "It was 4% from the measured density (root mean square) in 45 oxide glasses and dense films.", "g_per_cm3": 5.9}, "thermal_conductivity": {"method": "Calculated by the harmonic theory of Allen and Feldman, in r²SCAN+rVV10 without spin, by our plane-wave PAW DFT code. That relaxed each cell's atoms again at its volume, to 0.003 eV/Å, and found its force constants by perturbation theory, at 500 eV and Γ. They were interpolated to 4×4×4 wavevectors, with the long-ranged forces of the Born charges. A mode's diffusivity sums its couplings to the others by the heat flux, and we gave that sum's delta function a Gaussian's standard deviation of 0.93 to 0.98 meV, which is four spacings of the lower half of the modes. The modes have Bose–Einstein statistics, and the structure is frozen at every temperature. Anharmonicity, the long free paths of sound waves, any electrons' heat and a film's interfaces are left out.", "known_error": "It usually reads low, and it failed its check on films. For about 55 bulk oxide glasses at room temperature, it gave a median 0.8 of the measured value, and 0.65 to 1.1 for eight in ten. About a quarter of those were measured as diffusivities, which we multiplied by our own heat capacities. For 19 oxide and nitride films the median was 0.8 too, but that range was 0.5 to 1.6, and it predicted the changes between one laboratory's films no better than assuming none. In–Zn and In–Ga–Zn oxides read 0.45 to 0.75, and no oxide of Hf or Zr could be checked. Other temperatures are nearly unchecked, and the cold values can be much lower still, as Si₃N₄'s was at 100 K.", "numerical_tests": "In tests on three to fourteen oxide cells each, other k-points, a higher cutoff or HSE06 moved the value at 300 K by under 2%. Twice the atoms moved Al₂O₃'s by 2%, and SiO₂'s by −1 ± 8%. VASP's force constants, with our own sum, agreed within 3% in two cells.", "at_300_k_w_per_m_k": 0.771, "its_standard_error_over_the_cells": 0.01, "by_cell_at_300_k_w_per_m_k": {"1": 0.81, "2": 0.761, "3": 0.796, "4": 0.747, "5": 0.743, "6": 0.77}, "thermal_diffusivity_at_300_k_mm2_per_s": 0.297, "by_temperature_w_per_m_k": {"100 K": 0.453, "150 K": 0.584, "200 K": 0.671, "250 K": 0.73, "300 K": 0.771, "400 K": 0.82, "500 K": 0.846, "600 K": 0.861}}, "minimum_thermal_conductivity": {"method": "Cahill and Pohl's formula, for comparison, with the speeds of sound from Voigt's averages of VASP's r²SCAN+rVV10 elastic constants. For those a learned potential proposed how the ions follow a strain.", "known_error": "For about 75 oxides and nitrides, the value at 300 K was a median 1.0 times the measured one, and 0.7 to 1.6 for eight in ten. Such cells' Young's moduli average about a fifth under the measured ones, so the speeds are probably a tenth low.", "longitudinal_and_transverse_speeds_km_per_s": [4.99, 2.5], "at_300_k_w_per_m_k": 0.92, "at_high_temperature_w_per_m_k": 1.0}, "thermodynamics": {"method": "Our harmonic sums over the same r²SCAN+rVV10 modes of our DFT code, at constant volume.", "known_error": "They weren't checked against measurements. They leave out anharmonicity, expansion, the glass transition and the configurational entropy.", "heat_capacity_j_per_g_k": {"100 K": 0.205, "150 K": 0.292, "200 K": 0.358, "250 K": 0.406, "300 K": 0.44, "400 K": 0.483, "500 K": 0.507, "600 K": 0.521}, "vibrational_entropy_at_300_k_j_per_k_and_mole_of_atoms": 22.5, "zero_point_energy_mev_per_atom": 61.0}, "vibrations": {"method": "Our sums over the same harmonic r²SCAN+rVV10 modes and Allen–Feldman diffusivities of our DFT code, with the cells pooled. A participation ratio is 1 where all atoms share a mode's energy equally.", "known_error": "They weren't checked against measurements. In four cells of various glasses, VASP's wavenumbers agreed within about 5 cm⁻¹ (root mean square). So small a cell describes the lowest band poorly, and overstates a localised mode's participation ratio.", "columns": ["per cent of the modes", "their mean diffusivity in mm²/s", "per cent of the conductivity at 300 K", "their mean participation ratio at Γ", "per cent of the infrared intensity at Γ, by the Born charges of every cell"], "by_wavenumber_per_cm": {"0 to 50": [1.9, 0.826, 6.5, 0.19, 0.3], "50 to 100": [10.3, 0.433, 18.7, 0.31, 1.1], "100 to 150": [13.1, 0.389, 21.1, 0.33, 2.0], "150 to 200": [10.0, 0.355, 14.3, 0.38, 3.6], "200 to 250": [8.7, 0.286, 9.6, 0.38, 4.8], "250 to 300": [7.5, 0.186, 5.2, 0.34, 6.6], "300 to 350": [6.1, 0.17, 3.6, 0.26, 10.7], "350 to 400": [5.7, 0.202, 3.8, 0.24, 14.3], "400 to 450": [5.7, 0.229, 4.0, 0.23, 16.2], "450 to 500": [6.3, 0.222, 3.9, 0.24, 13.4], "500 to 550": [6.4, 0.224, 3.7, 0.24, 9.6], "550 to 600": [6.2, 0.196, 2.8, 0.22, 6.9], "600 to 650": [5.6, 0.154, 1.8, 0.17, 4.9], "650 to 700": [3.6, 0.093, 0.6, 0.09, 2.7], "700 to 750": [2.3, 0.055, 0.2, 0.06, 2.2], "750 to 800": [0.6, 0.02, 0.0, 0.03, 0.7], "800 to 850": [0.1, 0.001, 0.0, 0.02, 0.0]}}, "dielectric_response": {"method": "Perturbation theory in r²SCAN+rVV10 by our DFT code, on a shifted 2×2×2 mesh, with the ions' part from the harmonic modes at Γ. One soft mode can dominate that part in a cell, so these are medians over every cell.", "known_error": "These weren't themselves checked against measurements. In 356 oxide cells both constants were a median 2% above those of a method in VASP, whose static constant erred by about 25% against measured oxides. That one was 1.6 to 1.8 times too high for five of nine films with much La or Zr, and only 0.4 to 0.6 of the four highest measured constants, those of Nb₂O₅, SrTa₂O₆, LaLuO₃ and a bismuth borate.", "electronic_dielectric_constant": 4.19, "static_dielectric_constant": 13.7, "mean_born_charges_e": {"Ga": 2.88, "In": 3.18, "O": -2.07, "Zn": 2.12}}, "run_times": ["r²SCAN+rVV10 relaxation, perturbation theory with a field and Allen–Feldman sums in our DFT code, 6 runs (99 atoms): 531 to 726 s each on 16 vCPUs (AMD EPYC)."]}